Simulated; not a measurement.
{"formula": "Ca3Ir4Sn13", "space_group": "Pm-3n", "property": "orbital make-up of the electronic states", "method": {"name": "r²SCAN, with Löwdin's projections of the states", "program": "our DFT code", "known_error": "In our tests on 61 crystals, our DFT code and VASP agreed within 0.05 eV on a centre and 1 point on a share nine times in ten, but another choice of orbitals often changes a share by 10 to 60% of itself, and typically moves a centre by 0.1 eV, or by 0.3 for an early metal's d and 0.7 for a metal's p."}, "notes": ["Our DFT code projects the states on free atoms' orbitals, made orthogonal by Löwdin's method, and our own script averages over energy, so counts and shares are approximate.", "A shell's centre is the mean energy of the middle 80% of its filled states, over all its element's atoms, and its marks are the means around their 10% and 90% points. Its count includes its share of the bonds, so a formally empty shell has one too.", "Energies are from the Fermi level, and states are counted down to −12 eV, or −17 for Sn 5s and Sn 5p. A shell may have gaps between its marks, so its centre is a mean and needn't be a level. Weight in a distant band can pull a mark far out, and the centre too.", "Densities of states are of both spins, and are converged to about 5%, except beside narrow peaks and in dips. Those at the Fermi level are averaged over about 0.1 eV, so beside a steep edge they take in its tail.", "The rest of the states lies in shells that aren't named, such as most elements' outer s, or in no orbital, as between the atoms. Most metals' empty p shells aren't projected on, so their neighbours' counts and shares take in part of that weight.", "The empty d shell of Ca is projected on for the shares, and not for the counts.", "The d shell of Ca is wide enough to take in part of the neighbours' states, so its weight at the Fermi level can be too high.", "These states are calculated without spin–orbit coupling, which would split Ir 5d and Sn 5p."], "structure": {"cell": {"a": 9.764}, "sites": [["Ca", "6c", 0.25, 0, 0.5], ["Ir", "8e", 0.25, 0.25, 0.25], ["Sn", "2a", 0, 0, 0], ["Sn", "24k", 0, 0.1523, 0.3034]], "relaxed_in": "r²SCAN", "starting_structure": "a calculated one from the Materials Project"}, "values": {"filled_shells": {"Ir 5d": {"electrons_per_atom": 8.2, "centre_eV": -2.99, "lower_mark_eV": -5.0, "upper_mark_eV": -1.4}, "Sn 5s": {"electrons_per_atom": 1.5, "centre_eV": -7.33, "lower_mark_eV": -10.1, "upper_mark_eV": -2.5}, "Sn 5p": {"electrons_per_atom": 2.7, "centre_eV": -3.29, "lower_mark_eV": -7.8, "upper_mark_eV": -0.7}}, "states_at_the_fermi_level_per_eV_per_atom": 0.49, "mean_states_per_eV_per_atom_in_ranges_from_the_fermi_level": {"−1.5 to 0 eV": 0.51, "−0.3 to 0 eV": 0.3, "0 to 0.3 eV": 0.45, "0 to 1.5 eV": 0.3}, "shares_at_the_fermi_level_percent": {"Sn 5p": 61, "Ir 5d": 13, "Sn 5s": 10, "Ca 3d": 9, "the rest": 7}, "states_at_the_fermi_level_per_eV_per_atom_of_its_element": {"Ca 3d": 0.28, "Ir 5d": 0.33, "Sn 5s": 0.076, "Sn 5p": 0.46}}, "ground_state": {"method": "r²SCAN", "program": "our DFT code", "energy_above_hull_meV_per_atom": 0, "magnetic_order": "none"}, "notes_on_the_results": {"notes": ["Within 1.5 eV of the Fermi level the density of states, per eV and atom and averaged over about 0.1 eV, is highest (0.86) at −1.35 eV. Within 1.5 eV of the Fermi level it is lowest (0.16) at +0.60 eV."]}, "run_times": {"this_property": ["Our DFT code, r²SCAN single point with density of states, 2 runs (40 atoms, 4×4×4 k-mesh, 7×7×7 k-mesh for the density of states): 84 to 91 s each on 16 vCPUs (AMD EPYC).", "Of these, the runs added for the analysis of the shells (methods run: r²SCAN) used 24 vCPU-minutes.", "Of these, the runs added for the analysis of the Fermi level (methods run: r²SCAN) used 22 vCPU-minutes.", "A calculation may also rest on runs that weren't added for it."]}}